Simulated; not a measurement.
{"property": "migration barrier, by several methods", "host": "BAs", "host_structure": "zinc-blende", "defect": "interstitial Si", "charge": 0, "unpaired_electrons": 0, "definition": "The highest point of the lowest path that was found on which the guest can travel without end in at least one direction, counted from the defect's lowest form (a form is a relaxed local minimum), at a fixed charge and spin. As for diffusion in equilibrium, the path needn't pass through that form, though a guest that starts there has to get out of it first. The guest may take a host atom's site while that atom stays beside it (within 3.3 Å for the lowest form, unless the path has a lower one, and about 4.7 Å on the way, or 0.3 Å more in the larger cell). It leaves out the energy to form the defect, and any trapping at others. That path is r²SCAN's, for travel in all three dimensions. A rough first look in r²SCAN tried the charges +4, +2 and 0. This one was taken as the lowest of those over part of the gap. It needn't be the stable one at a given Fermi level.", "in_every_method": "The structures are r²SCAN's, in fixed supercells on the host's r²SCAN lattice, and the other methods' values are at those. A method shares the doubts of those that it builds on. There is no zero-point, thermal or spin–orbit term, and the two functionals have no added dispersion term. The values are for supercells with no spin polarisation, and a state with opposite moments on two parts of the defect can be lower.", "check_against_measurements": "Only the two functionals were set against measurements of anything like this defect. The search can miss a lower form or path, which no later method would mend, and a measured barrier can include trapping or be along a harder direction.", "methods": [{"method": "r²SCAN", "program": "dft", "how": "Plane-wave PAW DFT, on the host's r²SCAN lattice, with the supercell fixed and all atoms free. Forms were relaxed from many starts and joined by climbing-image elastic bands, in r²SCAN at 420 eV, in 64 sites with 2×2×2 k-points. The search then went on from its low forms and hops in 216 sites with one mean-value k-point. In all it took 386 relaxations and 335 bands in r²SCAN. r²SCAN's barrier is from single points on the deciding structures, at 520 eV with 2×2×2 k-points. Those runs were made earlier, and aren't among the times below.", "known_error": "It missed 10 loosely measured barriers of interstitials, most in nitrides, by 0.43 eV on average (at worst 1.15 too low).", "barrier_eV": 1.89}, {"method": "HSE06", "program": "dft", "how": "r²SCAN's value, plus the change from r²SCAN to HSE06 in self-consistent single points, in 64 sites at 520 eV with 2×2×2 k-points.", "known_error": "With its own structures it did about as well as r²SCAN on those.", "barrier_eV": 1.91}, {"method": "RPA+ on r²SCAN's orbitals", "program": "dft", "how": "r²SCAN's value, plus the change from r²SCAN to exact exchange with random-phase correlation and a local short-range correction, evaluated once on r²SCAN's orbitals. That is for the whole cell of 64 sites at 500 eV, without the cores' correlation, at the one k-point (½, ½, 0).", "known_error": "It wasn't checked on this sort of defect, and was no nearer than r²SCAN to other guests' measured barriers. Another k-point moved its change by up to 0.24 eV in a test with a small gap, and by 0.03 or less in four others.", "barrier_eV": 1.94, "each_run_with_its_scf": ["11.9 minutes on 32 vCPUs, with 18 GiB", "13.8 minutes on 32 vCPUs, with 18 GiB"]}, {"method": "RPA+ on HSE06's orbitals", "program": "dft", "how": "HSE06's value, plus the change from HSE06 to exact exchange with random-phase correlation and a local short-range correction, evaluated once on HSE06's orbitals. That is for the whole cell of 64 sites at 500 eV, without the cores' correlation, at the one k-point (½, ½, 0).", "known_error": "It wasn't checked on this sort of defect, and was no nearer than r²SCAN to other guests' measured barriers. Other k-points moved its change by up to 0.05 eV in five hops in Si and Ge.", "barrier_eV": 1.95, "each_run_with_its_scf": ["16.2 minutes on 32 vCPUs, with 21 GiB", "15.9 minutes on 32 vCPUs, with 21 GiB"]}, {"method": "CCSD(T) embedded in RPA+", "program": "dft", "how": "The value in RPA+ on HSE06's orbitals, plus the change when coupled cluster with singles, doubles and perturbative triples replaces it for 94 electrons on and around 1 Si, 2 B and 5 As, in the same cell and at the same k-point. It keeps about 8 to 11 virtual natural orbitals for each occupied one, with an MP2 correction for more. The rest of the crystal stays in RPA+.", "known_error": "It wasn't checked on this sort of defect, and was no nearer than r²SCAN to other guests' measured barriers. A larger region or more virtual orbitals moved it by up to 0.03 eV in five simple closed-shell hops.", "doubts": ["Some of these results are doubtful; see the notes after them."], "barrier_eV": 1.94, "each_run_with_its_scf_and_rpa": ["126.0 minutes on 60 vCPUs, with 69 GiB", "125.9 minutes on 60 vCPUs, with 69 GiB"], "notes_on_the_results": {"doubts": ["The region's orbitals weren't clearly set apart from the rest in both structures, so the two regions may not be alike."]}}], "warnings_in_those_runs": {"correlation_precision": "With these settings, the correlated method runs partly below double precision."}, "structures": {"about": "r²SCAN's places in the smaller cell, in Å, of the atoms near the change, at the minimum and then at the saddle, where like atoms are paired by nearness. The saddle needn't lie beside the minimum, so the arrows needn't show a single hop, and an atom's periodic image may be nearer to the guest than the place that is shown. A star marks CCSD(T)'s region.", "unit_cell_ang": [[4.784, 0.0, 0.0], [0.0, 4.784, 0.0], [0.0, 0.0, 4.784]], "supercell_ang": [[0.0, 0.0, 9.568], [9.568, 0.0, 0.0], [0.0, 9.568, 0.0]], "atoms": ["Si* 0.00 0.00 0.00 → 1.39 1.07 -0.68", "B* 1.43 1.43 -0.48 → -0.14 -0.17 0.00", "B* 1.90 1.90 0.94 → 1.76 2.07 0.81", "As* 3.12 0.62 -1.16 → 3.43 0.45 -1.28", "As* 0.62 3.12 -1.16 → 0.59 3.26 -1.04", "As* -1.80 0.85 -1.10 → -1.67 0.75 -1.00", "As* 0.85 -1.80 -1.10 → 0.76 -1.73 -1.01", "As* 0.75 0.75 2.00 → 0.61 0.76 1.74", "B 1.97 -0.60 -2.33 → 1.97 -0.63 -2.32", "As -1.64 -1.64 1.37 → -1.66 -1.66 1.40", "B -0.60 1.97 -2.33 → -0.54 1.95 -2.23", "As 0.69 0.69 -3.40 → 0.70 0.69 -3.40", "As 3.19 3.19 1.57 → 3.15 3.19 1.53"]}, "run_times": ["r²SCAN single point, in the DFT code, 2 runs (65 atoms): 20 to 21 s each on 16 vCPUs (AMD EPYC).", "HSE06 single point, in the DFT code, 2 runs (65 atoms): 87 to 97 s each on 16 vCPUs (AMD EPYC).", "RPA+ single point on r²SCAN's orbitals, in the DFT code, 2 runs (65 atoms): 715 to 830 s each on 32 vCPUs (AMD EPYC).", "RPA+ single point on HSE06's orbitals, in the DFT code, 2 runs (65 atoms): 959 to 977 s each on 32 vCPUs (AMD EPYC).", "CCSD(T) within RPA+ single point on HSE06's orbitals, in the DFT code, 2 runs (65 atoms): 7,554 to 7,564 s each on 60 vCPUs (Intel Xeon)."]}